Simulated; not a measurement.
{"formula": "MgZr3Co8", "space_group": "R3m", "property": "magnetic ground state among collinear orders", "method": {"name": "r²SCAN", "program": "dft", "known_error": "On metals of V to Ni other than oxides and halides in our tests, it told rightly whether a magnet has a net moment or is an antiferromagnet in 82 of 96, made strong magnets' net moments 14% too large on average, and gave moments to 13 of 22 that have no magnetic order. Its competing phases and elements may have used any of our builds. Put on one zero, their energies agreed within 0.13 meV per atom in nine of ten, but about one magnetic run in fifty ended in another state."}, "notes": ["The moments are spins alone, and a site's is that within a sphere whose radius is about 0.4 of its atom's shortest bond.", "A label such as Zr1 counts that element's sites, in the structure's order.", "Moments that are too large can reverse the polarisation's sign, as they do in iron.", "r²SCAN puts the magnetic metals Cr, Fe and Co too low in energy beside many of their compounds, so one that has been made can seem unstable, most of all where that element is among its competing phases.", "In our tests r²SCAN made most magnetic metals' net moments too large, a few by over half. A weak moment can be several times too large, and even a large one may not be real."], "caution": "Some of these results are doubtful; see the notes after them.", "structure": {"cell": {"a": 4.877, "c": 23.941}, "sites": [["Mg", "3a", 0, 0, 0], ["Zr", "3a", 0, 0, 0.1225], ["Zr", "3a", 0, 0, 0.503], ["Zr", "3a", 0, 0, 0.6301], ["Co", "3a", 0, 0, 0.3138], ["Co", "3a", 0, 0, 0.8143], ["Co", "9b", 0.1672, 0.8328, 0.3977], ["Co", "9b", 0.1672, 0.8328, 0.8975]], "relaxed_in": "r²SCAN", "starting_structure": "a calculated one from the Alexandria database"}, "values": {"magnetic_order": "ferromagnetic", "kind_of_order_is_decided_in_this_method": true, "net_moment_μB_per_formula_unit": 8.88, "magnetisation_T": 0.63, "site_moments_μB": {"Mg": -0.06, "Zr1": -0.38, "Zr2": -0.35, "Zr3": -0.35, "Co1": 1.51, "Co2": 1.39, "Co3": 1.48, "Co4": 1.43}, "spin_polarisation_at_fermi_level_percent": -45, "list_of_orders": [{"order": "parallel spins", "energy_meV_per_magnetic_atom": 0}, {"order": "spins opposed in none of the Co1–Co4 pairs at 2.43 Å, none of the Co2–Co3 pairs at 2.44 Å, none of the Co2–Co4 pairs at 2.44 Å and all of the Co1–Co3 pairs at 2.46 Å", "energy_meV_per_magnetic_atom": 18.8}, {"order": "spins opposed in none of the Co1–Co4 pairs at 2.43 Å, none of the Co2–Co3 pairs at 2.44 Å, all of the Co2–Co4 pairs at 2.44 Å and none of the Co1–Co3 pairs at 2.46 Å", "energy_meV_per_magnetic_atom": 20}]}, "ground_state": {"method": "r²SCAN", "program": "dft", "energy_above_hull_meV_per_atom": 17}, "notes_on_the_results": {"notes": ["By their coarse meshes of k-points, the list's energies can be several meV off.", "The polarisation is averaged over about 0.1 eV, and is negative since it favours the minority spin.", "The opposed moments on Zr are too small to count in the order's name, and over 0.5 μB they would make it ferrimagnetic.", "This is the lowest state found from 20 collinear starts. The list's distances and energies, per Co, are from rougher runs with fewer k-points, on the structure relaxed from parallel spins. With the two compared states relaxed and with the full k-points, the best other state of short period (spins opposed in all of the Co1–Co4 pairs at 2.43 Å, none of Co2–Co3 at 2.44 Å, all of Co2–Co4 at 2.44 Å and none of Co1–Co3 at 2.46 Å) lies 34 meV per Co higher. An order that turns over less often, as with two layers up and two down, or unevenly, as with one spin in four, lies closer to parallel spins, at +15.9 meV per Co with the full k-points, but isn't counted as the best other state. At least one more order whose period is longer than the shortest in its direction lies closer too, and isn't counted either. The list leaves out further states, from +26 up.", "The best other state, which lay at +46 meV per Co in the rougher runs, has relaxed into a structure that differs from the ground state's by a strain of up to 2.1% and shifts of up to 0.07 Å. A start with parallel spins that is relaxed from there reaches no clearly lower form."]}}